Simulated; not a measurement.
{"property": "capture of carriers at a defect's level", "host": "SiGe, ordered as zinc blende (the real alloy is random)", "formula": "SiGe", "space_group": "F-43m", "defect": "P on a site of Ge next to P on a site of Ge", "symbol": "P_Ge–P_Ge", "level": "(+2/+1)", "series": ["Capture at the levels of P_Ge–P_Ge in SiGe, ordered as zinc blende (the real alloy is random)", "Capture at the (+2/+1) level of P_Ge in SiGe, ordered as zinc blende (the real alloy is random), alone and with a neighbouring defect"], "method": "Every value is calculated by DFT, and not measured, in our plane-wave PAW DFT code. Each is under its method's name: the screened hybrid HSE06; DD-r²SCAN, which is r²SCAN with a share of 1/ε∞ = 0.081 of unscreened exact exchange; the middle-range hybrid HISS; or plain r²SCAN, whose gap is too narrow. The cell has 216 sites, on r²SCAN's lattice, with a shifted 2×2×2 k-mesh and smooth cutoffs centred on 360 eV (HSE06 and HISS) and 390 eV (DD-r²SCAN and r²SCAN). The defect's runs and the band edges take large frozen cores for Ge. Each charge's start came from a search of many sites, shapes and spins in r²SCAN and HSE06, on an earlier build. HSE06 relaxed those starts. To find two states that a downhill path joins, one charge's structure is then given the other charge and relaxed. Each method relaxed both states at those spins, and followed each along the line through the minima, with closed shells kept unpolarised. Lower electronic states were searched for at both minima's structures, and not at the other points. The points take a looser SCF tolerance than the default, which moved a test's energy by under 0.2 meV. Where the carrier leaves its orbital on the defect, the difference of the two curves is extended as a straight line. Levels have Kumagai and Oba's correction (Phys. Rev. B 89, 195205), and count from that method's own band edges. Cross-sections follow Alkauskas, Yan and Van de Walle (Phys. Rev. B 90, 075202), on each method's anharmonic curves. All take HSE06's electron–phonon coupling with the bands within 26 meV of the edge, uncorrected for the cell's charge, and a point charge's Sommerfeld factor at HSE06's harmonic mean mass. That analysis is by our own code. There is no spin–orbit coupling, dispersion term, vibrational entropy or narrowing of the gap by vibrations.", "lab_check": {"result": "This kind missed most of the marks that were set before it was compared with measurements. Only its levels passed. The figures are HSE06's, mostly for Si, Ge and GaN, and no gate oxide or silicon nitride was checked.", "levels": "Passed in HSE06 and DD-r²SCAN, and missed in the other two. 55 of 57 were found, and missed by 0.13 eV on average (10% of the gap), and by up to 0.67. DD-r²SCAN's missed by 0.13, HISS's by 0.18 and r²SCAN's by 0.28. Differences within a host missed by 0.14 eV, which is 90% of their mean size, though those over 0.2 eV had the right sign in 93% of pairs. The only three in oxides (Ga₂O₃ and ZnO) were all about 0.4 eV too shallow (34 to 71% of their depth). HSE06's gaps of GaN and AlN are 8% too narrow, and the other hybrids' 5 to 16% too wide. Oxides' gaps may be further off.", "relaxation_energies": "Missed. 20 were too large by 0.17 eV on average (53% of the measured mean), as an offset and not a factor, and the other hybrids' were larger still. In GaN about 0.07 eV of that comes from how the measured ones are defined. Changes within a host were good to 28%, and those over 0.1 eV had the right sign in 96% of pairs. Ten phonon energies were 37% too low, largely as they leave out the ions beyond the cell.", "light": "Missed. All 16 energies were too low, by 0.45 eV on average (17%; DD-r²SCAN's missed by 12% and HISS's by 11%) and by up to 1.3 in ZnO, though changes over 0.2 eV within a host all had the right sign. Ten widths in GaN were within 11% on average, but their order was unreliable.", "cross_sections": "Missed badly. 30 of 44 got a value. The 16 that release under three times their relaxation energy were off by a median factor of 10, and by up to 10⁵. The other 14 were off by a median factor of about 6,000, and by up to 10¹⁰ or more, nearly all too low, as were all 7 at attractive centres.", "barriers": "Missed. The cross-sections' own had a value for only 11, which missed by 0.02 eV on average, or as much as their size. Of the 16 classical barriers on the curves, 8 were under 0.1 eV, and the rest were 0.12 to 2.3 eV. So a high barrier or a small cross-section here doesn't show that the real capture is slow."}, "known_error": "A random sample, of 69 levels of 25 defects, was repeated in HSE06 in a cell about twice as large, at one k-point. In gaps over 2 eV the levels moved by 0.3% of the gap on average, the relaxation energies by 1.5% of their mean and the barriers by 5% of theirs. In narrower gaps those were 1.3%, 7% and 27%, the last mostly in a few cases. Cross-sections typically moved under twofold, but at worst by over 10⁵ (in Ge). By the later, fuller set of those repeats, about one in nine distances between the minima, and one in seven Huang–Rhys factors, moved by 10% or more. Searching 26 crossings in all coordinates changed their barriers by about 20% of their mean, and lowered 5 by over 0.1 eV. In a small cell, VASP's HSE06 repeated 172 sums of the two relaxation energies to 0.3% of their mean in the wider gaps, and to 0.5% in the narrower. In one more it ended in another electronic state, and was 55% higher. A barrier that rests on an extended curve is rough. Searching 61 defects again, with three times the random moves, found a lower state at 7 of their 183 stable charges (4%).", "definitions": "Q is the mass-weighted distance along the straight line from the higher charge's minimum (x = 0) to the lower's (x = 1). A charge's relaxation energy is its energy at the other's structure above its own minimum. Its phonon energy is from the cell's curvature along Q about that minimum, and its Huang–Rhys factor counts the phonons in its relaxation. A barrier on the curves is the least classical energy at which the two states meet, with the carrier at its band's edge. Tunnelling or a crossing off the line can make a real activation energy far lower, and a repulsive centre's field adds to it. Marcus's is (released − λ)²/4λ, for the mean relaxation energy λ, where the two are within twofold. A capture is inverted if it releases more than the final charge's relaxation energy. Light's energies are vertical ones, between the level and that band's edge. They're given where they lie in the gap and both charges keep the carrier on the defect, and don't show that it glows. A width is at half height, for a Gaussian. It takes one vibration along the line for all those in the cell, and so is narrower than they would give wherever soft and stiff ones both take part. A cross-section is for direct capture by many phonons alone, into one final structure, and is the coefficient over √(3kT/m), with the density-of-states mass. It leaves out capture through excited or hydrogen-like states, other vibrations, Auger capture and light, so a real one can be far larger. The carrier is taken to be in its band, though many oxides trap holes by themselves. A host's atom between the sites, with an empty site beside it, has sometimes just swung aside by about 1 Å, with its bonds whole. A small v is a vacancy.", "band_gap_eV": {"HSE06": 1.09, "DD-r²SCAN": 1.1, "HISS": 1.35, "r²SCAN": 0.77}, "level_above_valence_band_eV": {"HSE06": 0.83, "DD-r²SCAN": 0.76, "HISS": 1.07, "r²SCAN": 0.56}, "distance_between_the_minima_u½Å": {"HSE06": 2.4, "DD-r²SCAN": 2.38, "HISS": 2.41, "r²SCAN": 2.12}, "longest_move_of_an_atom_Å": {"HSE06": 0.12, "DD-r²SCAN": 0.12, "HISS": 0.13, "r²SCAN": 0.11}, "states": [{"charge": 2, "net_spin_μB": 0, "structure_in_HSE06": "One P lies on a 4-fold site of Ge, with 4 Si at 2.35 to 2.37 Å. One P lies on a 4-fold site of Ge, with 4 Si at 2.35 to 2.37 Å. Those two atoms are 3.87 Å apart.", "relaxation_energy_eV": {"HSE06": 0.22, "DD-r²SCAN": 0.23, "HISS": 0.26, "r²SCAN": 0.17}, "phonon_energy_meV": {"HSE06": 18, "DD-r²SCAN": 18, "HISS": 19, "r²SCAN": 18}, "Huang_Rhys_factor": {"HSE06": 12.0, "DD-r²SCAN": 12.0, "HISS": 13.0, "r²SCAN": 9.6}}, {"charge": 1, "net_spin_μB": 1, "structure_in_HSE06": "One P lies on a 4-fold site of Ge, with 4 Si at 2.32 to 2.37 Å. One P lies on a 4-fold site of Ge, with 4 Si at 2.32 to 2.37 Å. Those two atoms are 4.10 Å apart.", "relaxation_is_a_rough_one_from_an_extended_curve_in": "HSE06, DD-r²SCAN, HISS and r²SCAN", "relaxation_energy_eV": {"HSE06": 0.13, "DD-r²SCAN": 0.15, "HISS": 0.17, "r²SCAN": 0.13}, "phonon_energy_meV": {"HSE06": 14, "DD-r²SCAN": 15, "HISS": 16, "r²SCAN": 13}, "Huang_Rhys_factor": {"HSE06": 9.5, "DD-r²SCAN": 10.0, "HISS": 11.0, "r²SCAN": 9.8}}], "electron_capture": {"reaction": "P_Ge–P_Ge(+2) + e⁻ → P_Ge–P_Ge(+1)", "centre": "attractive", "energy_released_eV": {"HSE06": 0.26, "DD-r²SCAN": 0.34, "HISS": 0.28, "r²SCAN": 0.22}, "barrier_rests_on_an_extended_curve_in": "HSE06, DD-r²SCAN, HISS and r²SCAN", "barrier_on_the_curves_eV": {"HSE06": 0.03, "DD-r²SCAN": 0.06, "HISS": 0.02, "r²SCAN": 0.01}, "Marcus's_barrier_eV": {"HSE06": 0.01, "DD-r²SCAN": 0.03, "HISS": 0.01, "r²SCAN": 0.01}, "absorbed_light_that_frees_the_carrier_eV": {"HSE06": 0.48, "DD-r²SCAN": 0.56, "HISS": 0.54, "r²SCAN": 0.39}, "doubts_on_the_cross_section": "A value over 1.3e-13 cm² passes what s-wave scattering allows at 300 K, so it only shows that the capture is very fast.", "direct_multiphonon_cross_section_at_300_K_cm²": {"HSE06": 7.1e-13, "DD-r²SCAN": 2.9e-13, "HISS": 8.8e-13, "r²SCAN": 9.3e-13}, "its_range_among_the_hybrids_in_decades": 0.5, "in_HSE06": {"coupling_eV_per_u½Å": 0.039, "coupling_taken_at": "P_Ge–P_Ge(+1)", "Sommerfeld_factor_at_300_K": 13.0, "coefficient_at_300_K_cm³_per_s": 1.4e-05, "cross_section_cm²": {"150 K": 7.8e-13, "450 K": 5.8e-13}, "its_activation_energy_near_300_K_eV": -0.01}}, "hole_capture": {"reaction": "P_Ge–P_Ge(+1) + h⁺ → P_Ge–P_Ge(+2)", "centre": "repulsive", "energy_released_eV": {"HSE06": 0.83, "DD-r²SCAN": 0.76, "HISS": 1.07, "r²SCAN": 0.56}, "barrier_on_the_curves_eV": {"HSE06": 0.25, "DD-r²SCAN": 0.2, "HISS": 0.41, "r²SCAN": 0.11}, "Marcus's_barrier_eV": {"HSE06": 0.59, "DD-r²SCAN": 0.44, "HISS": 0.85, "r²SCAN": 0.28}, "emitted_light_eV": {"HSE06": 0.61, "DD-r²SCAN": 0.53, "HISS": 0.81, "r²SCAN": 0.38}, "its_width_at_0_K_eV": {"HSE06": 0.17, "DD-r²SCAN": 0.17, "HISS": 0.18, "r²SCAN": 0.15}, "doubts_on_the_cross_section": "In HSE06 the capture releases over three times its relaxation energy, where one vibration gives far too little, and other routes usually take over.", "direct_multiphonon_cross_section_at_300_K_cm²": {"HSE06": 2.9e-21, "DD-r²SCAN": 1.2e-20, "HISS": 2.2e-23, "r²SCAN": 1.8e-19}, "its_range_among_the_hybrids_in_decades": 2.7, "in_HSE06": {"coupling_eV_per_u½Å": 0.0021, "coupling_taken_at": "P_Ge–P_Ge(+1)", "Sommerfeld_factor_at_300_K": 0.082, "coefficient_at_300_K_cm³_per_s": 4.9e-14, "cross_section_cm²": {"150 K": 6.3e-24, "450 K": 4.3e-20}, "its_activation_energy_near_300_K_eV": 0.2}}, "agreement_between_methods": {"the_level_lies": {"in the gap's upper half": "HSE06, DD-r²SCAN, HISS and r²SCAN"}, "the_lower_barrier_on_the_curves_is": {"the electron's": "HSE06, DD-r²SCAN, HISS and r²SCAN"}, "the_electron's_capture_is": {"inverted": "HSE06, DD-r²SCAN, HISS and r²SCAN"}, "the_hole's_capture_is": {"inverted": "HSE06, DD-r²SCAN, HISS and r²SCAN"}, "range_of_λ_among_the_hybrids_as_percent_of_its_mean": 19}, "atoms_in_HSE06": {"orbital_that_takes_the_carrier": "By Löwdin's projections at x = 0.5 and one k-point, which can make like atoms differ, it has 19% on Si5 (mostly p), 9% on P2 (mostly s), 7% on P1 (mostly p), 6% on Si6 (mostly p) and 6% on Si7 (mostly p), and 15% on the half of the atoms that is furthest from the defect.", "bonds_and_near_distances_that_change_most_Å_from_+2_to_+1": ["Si7–P1 2.374 → 2.323", "Si6–P2 2.374 → 2.323", "Ge1–Si6 2.424 → 2.390", "Ge2–Si7 2.424 → 2.390", "Ge1–Si9 2.420 → 2.394", "Ge2–Si8 2.420 → 2.394"], "columns": "atom | place at x = 0, in Å from the defect's middle | move to x = 1, in Å | moments at x = 0 and 1, in μB", "nearest_atoms": ["P1 | -1.37 0.00 1.37 | -0.08 -0.04 0.08 | 0.00 0.12", "P2 | 1.37 0.00 -1.37 | 0.08 -0.04 -0.08 | 0.00 0.12", "Si1 | -0.03 1.34 2.75 | -0.04 -0.02 0.00 | 0.00 0.01", "Si2 | -2.75 1.34 0.03 | 0.00 -0.03 0.04 | 0.00 0.01", "Si3 | 2.75 1.34 -0.03 | 0.00 -0.02 -0.04 | 0.00 0.01", "Si4 | 0.03 1.34 -2.75 | 0.04 -0.03 0.00 | 0.00 0.01", "Si5 | 0.00 -1.36 0.00 | 0.00 0.12 0.00 | 0.00 0.19", "Si6 | 2.73 -1.38 -2.74 | 0.07 0.03 -0.07 | 0.00 0.07", "Si7 | -2.73 -1.38 2.74 | -0.07 0.03 0.07 | 0.00 0.07", "Ge1 | 4.14 0.01 -4.14 | 0.06 -0.01 -0.06 | 0.00 0.03", "Ge2 | -4.14 0.01 4.14 | -0.06 -0.01 0.06 | 0.00 0.03", "Si8 | -5.53 -1.41 5.53 | -0.04 0.00 0.04 | 0.00 0.02", "Si9 | 5.53 -1.41 -5.53 | 0.04 0.00 -0.04 | 0.00 0.02"]}, "curves_in_HSE06": {"columns": "x | Q in u½Å | the cell's energy in eV above its own minimum, of P_Ge–P_Ge(+2) | of P_Ge–P_Ge(+1). Brackets mark a point that the curve leaves out, as one charge's electrons are changing their state there or before it, and a dash one that wasn't obtained.", "points": ["-3.49 | -8.35 | 2.588 | (2.402)", "-2.54 | -6.09 | 1.395 | (1.321)", "-1.66 | -3.97 | 0.598 | (0.606)", "-0.80 | -1.92 | 0.140 | (0.205)", "0.00 | 0.00 | 0.000 | (0.073)", "0.25 | 0.60 | 0.014 | (0.054)", "0.50 | 1.20 | 0.056 | 0.029", "0.75 | 1.80 | 0.124 | 0.008", "1.00 | 2.40 | 0.220 | 0.000", "2.06 | 4.93 | 0.920 | 0.180", "2.90 | 6.94 | 1.781 | 0.619", "3.79 | 9.08 | (2.831) | 1.405", "4.74 | 11.36 | (3.850) | 2.582"]}, "host_crystal": {"primitive_cell_Å": ["2.7734 -2.7734 0.0000", "-2.7734 0.0000 -2.7734", "2.7734 2.7734 0.0000"], "supercell_matrix": [[3, 6, 3], [3, 0, 3], [3, 0, -3]], "nearest_image_Å": 16.6, "means_over_directions_in_HSE06": {"optical_permittivity": 12.37, "static_permittivity": 12.4}, "masses_of_one_band_and_valley_in_HSE06": {"electron": {"density_of_states": 0.33, "harmonic_mean": 0.26}, "hole": {"density_of_states": 0.46, "harmonic_mean": 0.16}}}, "notes_on_the_results": {"notes_with_values_in_HSE06_unless_they_name_another_method": ["In the search for starts this pair at +2 and +1 lay above its separated parts at every Fermi level, so there it isn't bound, and would last only while they can't move."]}, "run_times": ["HSE06 relaxation and search for lower electronic states in our DFT code, 3 runs (216 atoms): 30 to 43 s each on one H100.", "HSE06 in our DFT code: both charges' relaxations, the points of both curves, and the searches for lower electronic states (216 atoms): 388 s on one H100.", "HSE06 relaxation of the perfect supercell, and band edges in the primitive cell, in our DFT code (216 atoms): 20 s on one H200.", "HSE06 electron–phonon couplings with the band edges in our DFT code (216 atoms): 207 s on one H100.", "DD-r²SCAN in our DFT code: both charges' relaxations, the points of both curves, and the searches for lower electronic states (216 atoms): 515 s on one H100.", "DD-r²SCAN relaxation of the perfect supercell, and band edges in the primitive cell, in our DFT code (216 atoms): 28 s on one H200.", "HISS in our DFT code: both charges' relaxations, the points of both curves, and the searches for lower electronic states (216 atoms): 442 s on one H100.", "HISS relaxation of the perfect supercell, and band edges in the primitive cell, in our DFT code (216 atoms): 24 s on one H200.", "r²SCAN in our DFT code: both charges' relaxations, the points of both curves, and the searches for lower electronic states (216 atoms): 3,832 s on 32 vCPUs (AMD EPYC 9755).", "r²SCAN relaxation of the perfect supercell, and band edges in the primitive cell, in our DFT code (216 atoms): 45 s on 32 vCPUs (AMD EPYC)."]}